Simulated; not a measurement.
{"film": "amorphous In–Ga–Sn oxide (In:Ga:Sn = 1:1:1)", "atoms_in_a_cell": {"In": 19, "Ga": 19, "Sn": 19, "O": 95}, "method": "Plane-wave PAW calculations in our DFT code, on periodic amorphous cells of 52 to 72 metal atoms, which a learned potential quenched and r²SCAN relaxed. The other methods are single points there, and the nuclei are at rest. DD-PBE0 has 1/ε∞ of exact exchange, and HISS is a double range-separated hybrid. DD-RSH-CAM has Thomas and Fermi's range here, counting any filled outer d shells, which isn't fitted to ε(q) as the published method's is. In the gaps that share is 0.269 and that range 1.28 Å⁻¹, while for ε∞ DD-PBE0's share is 1.11 over r²SCAN's ε∞ of the cell. The structures are from the one k-point (¼, ¼, ¼), and the levels and masses from a 2×2×2 mesh that includes Γ. Permittivities are by perturbation theory, with the field on a shifted 2×2×2 mesh in r²SCAN, and at that one k-point in DD-PBE0, which lowered a hybrid's ε∞ by 1% in a cell of InGaZnO₄. The middle of the smooth cutoff is at 540 eV, or 510 in the hybrids and 570 in TASK, and the ageing's trials were at 330.", "film's_making": "The film is modelled by 6 cubic and periodic cells of 152 atoms, with no surface and no hydrogen of their own. They're fully oxidised (In at +3, Ga at +3, Sn at +4), so no cation dopes them, and they have no carriers. A learned potential cooled each from a melt, at 30 K/ps from 1,900 to 700 K, at no pressure. Its cations began mixed at random, and cells so small can't show whether they would separate. r²SCAN relaxed the cells to zero pressure, though a cube keeps a shear stress, mostly of 1 to 2 GPa, and aged them: it put a vacancy (neutral, and +2) or a proton at each O, or a hydride beside each metal atom, relaxed, undid that and relaxed again, and kept forms that were over 0.04 eV lower with no O–O or metal–metal bond. A wider search can still find lower ones. A sputtered or ALD film isn't made so, and its structure may differ.", "definitions": "The gap is from the highest filled level to the lowest empty one. The former is a localised tail state, so it isn't a Tauc gap. An edge's zero is the electrostatic potential within 0.5 Å of the O nuclei, less the free atom's, as a mean. It depends on the PAW datasets, so only changes between films in one method mean anything. Those aren't band offsets, since the zero moves with O's neighbours, as a core level does. The mass is the mean of three at the conduction band's minimum, with no carriers. The ions' part is harmonic and at fixed strain, and one soft mode can raise it greatly, so a film's is its cells' median. A metal atom is bonded to each O within 2.65 Å for In, 2.4 Å for Ga and 2.6 Å for Sn. The number of atoms that a state is spread over is the inverse of the sum of their shares' squares. Bragg strength is the mean of the three largest |⟨exp(ik·r)⟩|², and crystal-like atoms are counted by Steinhardt's q₆, each for the more ordered of the cations and the anions. A cell that passed 0.35 or 25% was dropped.", "known_errors": "The following tests are of the same methods in amorphous In–Ga–Zn oxides, and not in this film. In one cell of InGaZnO₄, Γ alone gave gaps within 0.05 eV (1.1%) of this mesh's in r²SCAN, TASK, HSE06, PBE0, DD-RSH-CAM and G₀W₀, and finer meshes raised r²SCAN's ε∞ by 0.4%. G₀W₀'s gap there, at Γ, was 21% wider from HSE06 than from r²SCAN. Before any ageing, eight cells of InGaZnO₄ that were three times as large had mean gaps at Γ 11 ± 4% narrower in r²SCAN and 7 ± 2% in HSE06 than eight of 168 atoms (with standard errors). So the gap isn't converged in size, probably since a larger cell holds a deeper tail state. In r²SCAN those cells were 1.3 ± 0.8% denser, and their mean bonds 0.1 to 0.2% longer. For ten cells drawn at random across the films, r²SCAN in VASP (at 600 eV, with its own PAW datasets) gave gaps at Γ 1.2 to 2.7% narrower than our DFT code's, and pressures of 0.8 to 1.1 GPa, which our DFT code's stiffnesses turn into 0.8 to 1.2% more volume. With harder datasets, at 750 eV and Γ alone, one of them had −0.6 GPa.", "lab_check": "Measured amorphous oxides with Sn, Si or Mg were compared with the nearest of our films, or with a mean of two. Films with W, Al, Hf or any other added cation weren't checked, nor were any masses, edges or permittivities. Four densities, of In–Si and In–Sn oxides, were 7.2% off in r²SCAN (root mean square), and their changes by 60% of the measured ones, which misses our bars of 5 and 50%. In–Si's three were 5 to 9% too high and In–Sn's 4% too low, but they were measured in different ways. With no bar set, ours were 16 and 21% denser than an ALD Sn–Zn oxide and SnO₂ from solution. The peaks of nine In–O, Sn–O and Zn–O bond lengths were 0.8% off (root mean square), within our bar of 2%. Against six measured gaps of oxides with Sn or Mg, HSE06's were 17 to 45% too narrow (31% on average), which misses our bar of 15%, r²SCAN's 63% and TASK's 36%, while DD-RSH-CAM's were on average 18% too wide. HISS's and DD-PBE0's were 12 and 15% off, either way (root mean squares). No method gave the changes from film to film better than guessing none, though the papers' ways of reading a gap differ by about as much as their films do. A measured gap is an extrapolated onset, which leaves out the tail states that set these.", "cell": 1, "structure_in_r²SCAN": {"cube's_side_Å": 12.4554, "positions_Å": ["In 6.999 10.072 6.045", "In 2.487 7.919 3.542", "In 10.854 12.365 1.579", "In 8.578 2.604 2.065", "In 4.885 0.407 1.934", "In 2.565 10.748 2.003", "In 8.630 11.933 8.729", "In 5.812 6.924 5.613", "In 0.248 11.755 5.095", "In 10.263 6.780 0.073", "In 6.996 8.341 12.187", "In 6.933 0.428 4.398", "In 6.003 3.727 3.908", "In 4.659 6.488 1.453", "In 4.931 3.726 7.629", "In 11.142 6.989 8.708", "In 7.927 11.605 1.058", "In 3.754 4.074 11.286", "In 2.397 5.768 8.530", "Ga 4.354 1.443 9.843", "Ga 11.857 0.736 7.890", "Ga 6.892 1.621 11.361", "Ga 3.718 11.143 5.189", "Ga 0.927 1.049 2.647", "Ga 3.419 7.804 11.226", "Ga 12.364 2.522 12.223", "Ga 2.908 8.399 6.570", "Ga 5.509 6.484 9.390", "Ga 10.050 9.924 11.271", "Ga 2.820 3.011 2.349", "Ga 10.065 0.785 10.907", "Ga 1.207 2.583 9.262", "Ga 11.059 9.894 6.995", "Ga 9.629 10.282 4.032", "Ga 0.535 5.740 10.823", "Ga 10.186 4.180 10.767", "Ga 7.629 2.253 6.893", "Ga 5.524 12.444 7.723", "Sn 2.014 11.530 7.882", "Sn 4.832 9.415 8.786", "Sn 0.829 9.148 9.650", "Sn 5.156 11.403 11.512", "Sn 9.293 7.058 5.665", "Sn 10.728 3.846 7.286", "Sn 0.100 6.594 5.839", "Sn 8.136 8.843 8.633", "Sn 7.094 4.730 12.100", "Sn 7.655 6.454 2.632", "Sn 1.565 12.276 11.407", "Sn 0.448 8.933 0.368", "Sn 10.420 1.808 4.738", "Sn 5.674 9.636 2.885", "Sn 7.993 5.283 8.432", "Sn 12.065 4.230 3.726", "Sn 1.384 5.465 0.964", "Sn 3.176 4.932 5.162", "Sn 11.200 7.399 3.066", "O 8.739 1.323 3.828", "O 6.998 3.535 8.026", "O 1.720 7.039 6.936", "O 9.105 0.893 1.007", "O 2.184 9.445 8.088", "O 5.452 11.747 5.808", "O 1.291 0.927 8.261", "O 6.624 10.303 8.110", "O 7.613 4.314 2.652", "O 4.155 11.172 3.410", "O 1.173 5.131 4.828", "O 11.597 3.351 5.474", "O 5.715 0.015 9.837", "O 2.707 6.190 2.245", "O 11.609 0.615 3.479", "O 0.036 11.195 7.276", "O 7.633 2.893 0.052", "O 9.633 6.478 2.097", "O 2.507 5.991 11.620", "O 5.460 2.625 10.781", "O 7.222 6.432 0.631", "O 8.772 10.220 9.987", "O 9.408 2.459 6.527", "O 4.050 11.251 8.057", "O 0.413 7.823 4.253", "O 5.705 6.022 3.157", "O 11.937 5.471 7.435", "O 2.947 2.655 9.946", "O 2.297 12.045 5.940", "O 10.938 5.971 4.617", "O 4.313 9.841 10.623", "O 0.816 7.104 9.499", "O 7.103 8.507 2.029", "O 7.356 0.483 7.447", "O 6.851 10.394 12.176", "O 11.418 0.694 6.088", "O 1.154 4.462 9.598", "O 9.141 8.418 11.901", "O 3.845 7.502 9.423", "O 12.323 5.647 2.338", "O 11.119 5.821 10.521", "O 4.304 4.986 9.328", "O 6.460 8.207 9.714", "O 0.163 6.869 12.445", "O 1.550 8.967 1.985", "O 4.647 1.632 7.968", "O 1.055 2.884 3.076", "O 5.938 8.912 4.710", "O 11.133 10.382 5.128", "O 2.940 4.307 7.037", "O 2.544 3.781 0.732", "O 10.668 2.484 11.412", "O 0.054 1.137 0.965", "O 11.549 9.072 8.658", "O 6.936 5.470 10.229", "O 1.239 11.145 9.817", "O 7.726 6.405 4.656", "O 4.689 8.422 7.064", "O 11.257 8.559 1.459", "O 9.229 5.334 6.793", "O 10.514 3.141 3.058", "O 4.217 11.160 0.833", "O 8.295 0.843 10.437", "O 1.928 8.846 11.386", "O 2.763 9.493 5.112", "O 2.897 1.209 2.031", "O 3.601 6.888 5.068", "O 8.212 11.149 4.836", "O 6.187 0.416 0.150", "O 6.077 1.783 2.877", "O 1.035 11.073 0.418", "O 6.563 11.465 2.641", "O 0.103 4.311 12.253", "O 9.544 4.068 9.048", "O 10.582 0.220 9.163", "O 9.617 10.859 2.274", "O 3.465 0.220 11.124", "O 9.177 4.999 12.034", "O 9.275 10.270 7.447", "O 11.793 9.288 11.193", "O 10.390 11.666 11.939", "O 3.801 3.694 3.707", "O 9.668 8.383 4.090", "O 6.520 2.258 5.450", "O 5.217 4.769 5.664", "O 10.972 7.848 6.564", "O 7.869 8.173 6.672", "O 0.679 1.519 10.868", "O 4.152 8.529 2.331", "O 11.905 2.615 8.369", "O 1.321 11.817 3.285", "O 9.050 7.076 8.956", "O 5.153 4.749 0.218", "O 4.948 7.591 12.162", "O 6.308 6.183 7.713"], "greatest_shear_stress_from_being_held_cubic_GPa": 1.5}, "network_in_r²SCAN": {"percent_of_atoms_by_their_number_of_bonds": {"In": {"5": 42, "6": 53, "8": 5}, "Ga": {"4": 47, "5": 47, "6": 5}, "Sn": {"4": 5, "5": 16, "6": 79}, "O": {"3": 80, "4": 20}}, "bonds'_quartiles_Å": {"In–O": [2.113, 2.181, 2.258], "Ga–O": [1.849, 1.882, 1.938], "Sn–O": [2.016, 2.062, 2.108]}, "percent_of_linked_polyhedra_that_share": {"a corner": 76, "an edge": 23, "a face": 0}, "radius_of_a_cell's_widest_void_to_the_nuclei_Å": 2.7, "Bragg_strength": 0.19, "percent_of_crystal-like_atoms": 2, "mean_Bader_charges_e": {"In": 1.98, "Ga": 1.97, "Sn": 2.55, "O": -1.3}}, "edge_states_in_HSE06": {"highest_filled": {"atoms_that_it_is_spread_over": 6, "percent_on": {"In": 4, "Ga": 1, "Sn": 1, "O": 95}}, "lowest_empty": {"atoms_that_it_is_spread_over": 135, "percent_on": {"In": 18, "Ga": 11, "Sn": 17, "O": 54}}}, "warnings_on_these_values": ["permittivities: soft_polar_mode", "DD-PBE0's ε∞: coarse_field_mesh"], "values": {"gap, in eV": {"r²SCAN": 1.61, "TASK": 2.55, "HSE06": 2.6, "HISS": 3.57, "DD-PBE0": 3.48, "DD-RSH-CAM": 4.19}, "valence edge against a reference at the O atoms, in eV": {"r²SCAN": -10.42, "TASK": -10.96, "HSE06": -11.14, "HISS": -12.17, "DD-PBE0": -11.69, "DD-RSH-CAM": -12.39}, "conduction edge against a reference at the O atoms, in eV": {"r²SCAN": -8.82, "TASK": -8.41, "HSE06": -8.54, "HISS": -8.59, "DD-PBE0": -8.2, "DD-RSH-CAM": -8.2}, "electron's effective mass, in m₀": {"r²SCAN": 0.227, "TASK": 0.276, "HSE06": 0.244}, "optical permittivity ε∞": {"r²SCAN": 4.09, "DD-PBE0": 3.71}, "ions' part of the static permittivity": {"r²SCAN": 10.0}, "density, in g/cm³": {"r²SCAN": 6.26}, "mean In–O bond, in Å": {"r²SCAN": 2.199}, "mean Ga–O bond, in Å": {"r²SCAN": 1.915}, "mean Sn–O bond, in Å": {"r²SCAN": 2.069}, "mean number of bonds of In": {"r²SCAN": 5.68}, "mean number of bonds of Ga": {"r²SCAN": 4.58}, "mean number of bonds of Sn": {"r²SCAN": 5.74}, "mean number of bonds of O": {"r²SCAN": 3.2}}, "ageing_in_r²SCAN": {"trials": 583, "distinct_lower_forms_found,_summed_over_their_rounds": 1, "lower_forms_taken": 1, "each_cell's_fall_in_energy_eV": [0.25], "like_trials_afterwards_at_random_sites": 24, "falls_of_over_0.04_eV_in_those": []}, "note_on_the_runs": "A run of the ageing, or of its test, holds up to about 50 relaxations, of which only the longest gives the steps and atoms below. A figure in a warning there is one run's.", "run_times": ["anneals by molecular dynamics, and relaxations with a learned potential, and not DFT, 3 runs (152 atoms): 97 to 935 s each on one shared H100.", "r²SCAN relaxation of the atoms and the volume, in our DFT code, 2 runs (152 atoms): 80 to 99 s each on 16 vCPUs (Intel Xeon).", "rough r²SCAN relaxations that age the cell, in our DFT code, 195 runs (151 to 153 atoms): 80 to 3,449 s each on 8 vCPUs (AMD EPYC, Intel Xeon).", "r²SCAN relaxations of the ageing's lower forms, in our DFT code (152 atoms): 106 s on 16 vCPUs (Intel Xeon).", "permittivities by perturbation theory, in r²SCAN and then DD-PBE0, in our DFT code (152 atoms): 74 s on one H100.", "single points in r²SCAN, TASK, HSE06, HISS, DD-PBE0, DD-RSH-CAM, with the search for lower states, in our DFT code (152 atoms): 4,154 s on 32 vCPUs (AMD EPYC).", "effective masses by perturbation theory, in r²SCAN, TASK and HSE06, in our DFT code (152 atoms): 738 s on 32 vCPUs (Intel Xeon).", "r²SCAN relaxations that test the cell's ageing, in our DFT code (153 atoms): 1,684 s on 16 vCPUs (AMD EPYC)."]}